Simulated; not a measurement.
{"formula": "La6Au2CO", "space_group": "P2_1/c", "property": "electric field gradients and quadrupole couplings", "method": {"name": "r²SCAN", "program": "dft", "known_error": "These runs use's own PAW data, which differ from the ground state's."}, "notes": ["The gradients are for atoms at rest. Vzz is the tensor's principal value of largest size. A coupling is the size of eQVzz/h, for the isotope's tabulated quadrupole moment Q (Stone, IAEA, INDC(NDS)-0833, 2021). A site's number counts its element's sites in the structure's order.", "Spin–orbit coupling is left out, which can move the gradients at and beside Au. In our tests it moved some heavy elements' by next to nothing, and Bi's in Bi₂Se₃ by over half."], "caution": "Some of these results are doubtful; see the notes after them.", "structure": {"cell": {"a": 6.993, "b": 7.337, "c": 12.321, "beta": 124.17}, "sites": [["La", "4e", 0.1451, 0.0259, 0.2472], ["La", "4e", 0.249, 0.7081, 0.0491], ["La", "4e", 0.3472, 0.2061, 0.051], ["Au", "4e", 0.2851, 0.0654, 0.7525], ["C", "2a", 0, 0, 0], ["O", "2d", 0.5, 0, 0.5]], "relaxed_in": "r²SCAN", "starting_structure": "a calculated one from the Alexandria database"}, "values": {"sites": {"La1": {"Vzz_1e21_V_per_m2": -15.1, "asymmetry": 0.81, "isotope": "139La", "quadrupole_coupling_size_MHz": 75.1, "highest_NQR_line_MHz": 15.0}, "La2": {"Vzz_1e21_V_per_m2": -19.1, "asymmetry": 0.5, "isotope": "139La", "quadrupole_coupling_size_MHz": 95.2, "highest_NQR_line_MHz": 19.9}, "La3": {"Vzz_1e21_V_per_m2": -17.5, "asymmetry": 0.51, "isotope": "139La", "quadrupole_coupling_size_MHz": 86.9, "highest_NQR_line_MHz": 18.1}, "Au": {"Vzz_1e21_V_per_m2": 9.65, "asymmetry": 0.22, "Vzz_axis": "at 55° to its shortest bond (to La)", "isotope": "197Au", "quadrupole_coupling_size_MHz": 128, "highest_NQR_line_MHz": 64.4}, "C": {"Vzz_1e21_V_per_m2": -0.33, "asymmetry": 0.24}, "O": {"Vzz_1e21_V_per_m2": -0.6, "asymmetry": 0.9, "isotope": "17O", "quadrupole_coupling_size_MHz": 0.372, "highest_NQR_line_MHz": 0.1}}}, "ground_state": {"method": "r²SCAN", "program": "dft", "energy_above_hull_meV_per_atom": 0, "magnetic_order": "none"}, "notes_on_the_results": {"notes": ["By Löwdin's projections in the DFT code, Au's d orbitals hold 9.51 electrons, and dxy + dx²−y² − (dxz + dyz)/2 − dz² is 0.00, with z along the axis of Vzz. These counts move charge from anions to cations, so they compare only between sites with like neighbours, and to about 0.03 electron. A positive imbalance makes Vzz more positive, but uneven p orbitals, which aren't counted, often outweigh it.", "The gradient at Au is less sure than the known error says. Those of linear gold(I) were 11 to 38% too small, and those of square-planar gold(III) up to 1.9 mm/s off, most of all where the measured one is near zero.", "At La1, La2, La3, C and O, a coarser mesh of k-points may change the gradient by up to a quarter, or by 0.04 × 10²¹ V/m² where it is small.", "Where the asymmetry is near 1, Vzz's sign and axis say little."]}, "run_times": {"this_property": ["r²SCAN single point with electric field gradients (20 atoms, 378 k-points): 67 s on 16 vCPUs (Intel Xeon).", "r²SCAN single point with electric field gradients on a coarser k-mesh as a check (20 atoms, 200 k-points): 5.3 min on 4 vCPUs (Intel Xeon).", "r²SCAN single point (20 atoms, 200 k-points): 28 s on 16 vCPUs (AMD EPYC).", "Together these used 47 vCPU-minutes."]}}